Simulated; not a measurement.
{"formula": "BaCaZnSb2", "space_group": "Cmc2_1", "property": "band gap under pressure", "method": {"name": "r²SCAN+rVV10, from cells of slightly less and more volume with the shape and atoms relaxed, at 0 K", "program": "dft", "known_error": "In our tests of r²SCAN on nine mostly stiff crystals without moments, the gap's dE/d ln V was on average 1.0 eV from the measured one and its dE/dP 7 meV per GPa, though a soft crystal's error per GPa can be many times that."}, "notes": ["The slopes leave out spin–orbit coupling, which can change them.", "The remaining notes are on the crystal's structure and ground state.", "With spin–orbit coupling a gap in r²SCAN+rVV10 is usually too narrow, so it needn't be nearer the real one than the gap without."], "caution": "The crystal's structure or ground state is in some doubt; see the notes after the results.", "values": {"gap_slope_with_pressure_meV_per_GPa": -58.1, "gap_slope_with_log_volume_eV": 2.33, "least_direct_gap_slope_with_log_volume_eV": 2.57, "hydrostatic_bulk_modulus_GPa": 40.0}, "structure": {"cell": {"a": 4.639, "b": 18.239, "c": 7.35}, "sites": [["Ba", "4a", 0, 0.2018, 0], ["Ca", "4a", 0, 0.0165, 0.2797], ["Zn", "4a", 0, 0.4121, 0.1242], ["Sb", "4a", 0, 0.1572, 0.5261], ["Sb", "4a", 0, 0.4409, 0.5009]], "relaxed_in": "r²SCAN+rVV10", "starting_structure": "a guess, made by putting other elements into another crystal's structure, and relaxing or resizing it with learned potentials"}, "ground_state": {"method": "r²SCAN+rVV10", "program": "dft", "energy_above_hull_meV_per_atom": 0, "band_gap_eV": 0.35, "band_gap_with_spin_orbit_eV": 0.19, "magnetic_order": "none"}, "notes_on_the_results": {"notes": ["With 1% less and more volume (steps of 0.01 in ln V), and the shape and atoms relaxed, the pressure changes by +0.41 and −0.39 GPa, which is a bulk modulus of 40.0 GPa. Each 1% of volume changes a by 0.20%, b by 0.30% and c by 0.49%.", "The r²SCAN+rVV10 gap changes by −24 meV when squeezed and by +23 meV when stretched, so dE/d ln V is 2.33 eV and dE/dP is −58.1 meV per GPa.", "The least direct gap changes by −27 meV when squeezed and by +24 meV when stretched, so its dE/d ln V is 2.57 eV and its dE/dP is −64.1 meV per GPa.", "The remaining notes are on the crystal's structure and ground state.", "In r²SCAN+rVV10, a gap as narrow as this crystal's is often half the real one, or less."]}, "run_times": {"this_property": ["r²SCAN+rVV10 relaxation in a fixed cell, 6 runs (10 atoms, 120 k-points): from 14 s (1 step) to 30 s (4 steps) on 16 vCPUs (AMD EPYC), summing to 2.1 min.", "r²SCAN+rVV10 single point with band energies, 3 runs (10 atoms, 120 k-points, bands at 30 k-points): 11 to 14 s each on 16 vCPUs (AMD EPYC), summing to 37 s.", "Together these used 44 vCPU-minutes."]}}